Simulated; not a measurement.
{"material": "CuAu(101) on PbF₂(111) (fluorite structure)", "family": "metal films on oxides and halides", "design": {"metal": "CuAu(101)", "substrate": "PbF2(111)"}, "interface": "CuAu(101) on PbF₂(111) (fluorite structure)", "metal_structure": "L1₀", "model": "A clean film on a clean face, at 0 K. It is strained to a common cell with at least six of its atoms to a layer, and never to a smaller one or a multiple of that, even where the two lattices match, so it usually meets the face at many different sites. The work of adhesion is the work to part them, or twice the metal's surface energy if that is less. The contact angle follows from it by the Young–Dupré equation.", "method": "r²SCAN+rVV10 with PAW at 450 eV, in the DFT code. The learned potential PET-MAD searched for the face's reconstruction and the film's placing, and DFT relaxed the lowest that it found, with the ceramic's lower half held and the film's outer layers rigid. There is no dipole correction. Each material's crystal and surface energy, and an insulator's band edges, were calculated once beforehand, and aren't among this design's timed runs.", "check_against_measurements": {"summary": "The work of adhesion was compared with published wetting, mostly read at second hand (Harding 1970, Ogino 1973, Li 1992, Gladkikh 2015, and others). Nearly all is of liquid drops, whose works were divided by 0.78, the median ratio of the liquids' measured tensions to the calculated surface energies. On 46 pairs, changes were 0.73 J/m² off, against 0.84 for predicting none, but changes of substrate alone were no better than predicting none, and Fe, Co and Ni on silica came out about 1 J/m² too low. So the least change is supported only for a change of metal. A single contact angle, fitted to all pairs, does better, at 0.60. Pairs that reacted in the laboratory were left out, though some are allowed here, such as Ti on MgO. The angle was not scored, and the height and the barrier are unchecked. Three pairs that were found later, on Y₂O₃ and BaTiO₃, were missed by 0.4 to 0.6 J/m², and leave those figures nearly as they are. Only 16 of the listed crystals were compared, so the rest are unchecked, as are films of Sb, Bi and compounds.", "properties": {"work of adhesion": {"bar": "missed, with an error in a change of 0.73 J/m² where at most 0.45 was allowed, and 73% of signs right where 80% were needed", "least_change_taken_as_resolved": "0.8 J/m²"}}, "failed": {"a work of adhesion's change between two substrates": "an error in a change of 0.68 J/m², against a bar of 0.45 and 0.60 for predicting no change"}}, "warnings": ["There is no spin–orbit coupling, which weakens the bonds of metallic bismuth, and lowers the conduction edge of a compound of lead or bismuth.", "The film is perfectly ordered, and none of its elements is let gather at a face. Its contact angle is only formal."], "work_of_adhesion_J_per_m2": 0.63, "work_to_part_J_per_m2": 0.63, "work_to_part_before_sides_relax_J_per_m2": 0.8, "work_to_part_by_PET_MAD_J_per_m2": 0.32, "given_back_as_sides_relax_J_per_m2": {"film": 0.02, "ceramic": 0.14}, "contact_angle_degrees": 123, "metal_surface_energy_J_per_m2": 1.41, "ceramic_surface_energy_mean_of_both_faces_J_per_m2": 0.38, "first_layer_above_highest_ceramic_atom_angstrom": 1.98, "first_layer_to_nearest_ceramic_atom": {"Au–F": {"least_angstrom": 2.85, "mean_angstrom": 3.17, "film_atoms": 8, "film_atoms_near_the_least": 6, "near_means_within_angstrom": 0.35}, "Au–Pb": {"least_angstrom": 3.17, "mean_angstrom": 3.44, "film_atoms": 8, "film_atoms_near_the_least": 4, "near_means_within_angstrom": 0.35}, "Cu–F": {"least_angstrom": 2.03, "mean_angstrom": 2.85, "film_atoms": 8, "film_atoms_near_the_least": 3, "near_means_within_angstrom": 0.35}, "Cu–Pb": {"least_angstrom": 3.12, "mean_angstrom": 3.43, "film_atoms": 8, "film_atoms_near_the_least": 5, "near_means_within_angstrom": 0.35}}, "in_the_top_angstrom_of_a_cell_of_the_bare_face": "1 F and 1 Pb", "area_angstrom2": 105.2, "film_principal_strains": [0.0322, -0.0132], "angle_as_laid_between_film_shortest_in_plane_bond_and_face_shortest_repeat_degrees": 4.7, "k_mesh": [4, 2, 1], "electron_barrier_with_HSE06_edges_eV": 2.51, "ceramic_HSE06_gap_on_its_mesh_eV": 5.75, "barrier_range_over_the_middle_atoms_eV": 0.4, "barrier_definition": "The bulk's HSE06 conduction edge, lined up on the electrostatic potential at the slab's middle atoms, less the slab's r²SCAN+rVV10 Fermi level. The range is the span of those atoms' line-ups. That span is between single sites of a thin, relaxed slab, and isn't the mean's error. In 173 test designs the innermost atoms alone moved the mean by at most about 0.25 eV.", "bulk_HSE06_and_r2SCAN_edges_seconds_on_16_CPUs": 18, "crystals": ["PbF₂ is indexed in Fm-3m, with a = 5.891 Å, as DFT relaxed it. It started from the Crystallography Open Database's entry 9014557, which PET-MAD relaxed first.", "CuAu is indexed in P4/mmm, with a = 2.845 Å, c = 3.533 Å, as DFT relaxed it. It started from the Crystallography Open Database's entry 9004223, which PET-MAD relaxed first."], "structure_relaxed_by_PET_MAD": {"cell_angstrom": [[6.248, 3.607, 0.0], [-10.413, 10.822, 0.0], [0.0, 0.0, 28.302]], "elements": ["F", "F", "F", "F", "F", "F", "F", "Pb", "Pb", "Pb", "Pb", "Pb", "Pb", "Pb", "F", "F", "F", "F", "F", "F", "F", "F", "F", "F", "F", "F", "F", "F", "Pb", "Pb", "Pb", "Pb", "Pb", "Pb", "Pb", "F", "F", "F", "F", "F", "F", "F", "F", "F", "F", "F", "F", "F", "F", "Pb", "Pb", "Pb", "Pb", "Pb", "Pb", "Pb", "F", "F", "F", "F", "F", "F", "F", "Cu", "Cu", "Cu", "Cu", "Cu", "Cu", "Cu", "Cu", "Au", "Au", "Au", "Au", "Au", "Au", "Au", "Au", "Cu", "Cu", "Cu", "Cu", "Cu", "Cu", "Cu", "Cu", "Au", "Au", "Au", "Au", "Au", "Au", "Au", "Au", "Cu", "Cu", "Cu", "Cu", "Cu", "Cu", "Cu", "Cu", "Au", "Au", "Au", "Au", "Au", "Au", "Au", "Au", "Cu", "Cu", "Cu", "Cu", "Cu", "Cu", "Cu", "Cu", "Au", "Au", "Au", "Au", "Au", "Au", "Au", "Au"], "positions_angstrom": [[-8.332, 9.618, 5.5], [-0.002, 9.618, 5.5], [-4.167, 9.618, 5.5], [2.081, 6.011, 5.5], [-2.084, 6.011, 5.5], [-6.25, 13.226, 5.5], [-0.002, 2.404, 5.5], [-4.17, 12.021, 6.155], [-2.087, 8.414, 6.155], [-6.252, 8.414, 6.155], [-0.004, 4.807, 6.155], [-4.17, 4.807, 6.155], [-8.335, 12.021, 6.155], [4.161, 4.807, 6.155], [-6.249, 10.821, 7.05], [-4.166, 7.213, 7.05], [-2.084, 10.821, 7.05], [-2.084, 3.606, 7.05], [-0.001, 7.213, 7.05], [-4.166, 14.428, 7.05], [2.082, 3.606, 7.05], [-4.167, 12.023, 8.611], [-2.085, 8.416, 8.611], [-6.25, 8.416, 8.611], [-0.002, 4.808, 8.611], [-4.167, 4.808, 8.611], [-8.333, 12.023, 8.611], [4.163, 4.808, 8.611], [-6.248, 10.822, 9.525], [-4.165, 7.215, 9.525], [-2.083, 10.822, 9.525], [-2.083, 3.607, 9.525], [0.0, 7.215, 9.525], [0.0, 0.0, 9.525], [2.083, 3.607, 9.525], [-8.331, 9.607, 10.437], [0.033, 9.637, 10.414], [-4.135, 9.636, 10.461], [2.062, 6.004, 10.411], [-2.072, 6.022, 10.443], [-6.244, 13.197, 10.469], [-0.027, 2.41, 10.456], [-6.148, 10.663, 12.068], [-4.143, 7.246, 12.132], [-2.0, 10.697, 12.141], [-2.225, 3.72, 12.083], [-0.108, 7.352, 12.09], [-4.169, 14.411, 12.037], [2.075, 3.598, 12.038], [-8.352, 9.636, 12.918], [0.038, 9.617, 12.972], [-4.181, 9.659, 12.981], [2.087, 5.955, 12.917], [-2.066, 6.0, 12.969], [4.177, 2.427, 12.944], [0.016, 2.387, 12.936], [-4.157, 11.993, 13.447], [-1.664, 8.352, 14.133], [-6.299, 8.687, 14.038], [-0.064, 4.835, 13.402], [-4.307, 4.615, 14.0], [-8.313, 11.998, 13.32], [4.155, 4.816, 13.335], [-13.756, 24.093, 16.186], [-6.18, 13.686, 16.208], [-10.829, 23.578, 16.061], [-8.528, 18.613, 16.035], [-2.79, 17.708, 16.209], [-11.47, 19.1, 16.104], [-5.654, 18.13, 16.212], [-8.017, 23.171, 16.25], [-4.479, 15.687, 16.093], [-7.359, 16.102, 16.105], [-1.611, 15.236, 16.118], [-9.682, 21.087, 16.206], [-10.208, 16.512, 16.156], [-12.6, 21.593, 16.182], [-6.81, 20.589, 16.205], [-15.422, 22.035, 16.145], [-3.097, 15.228, 18.342], [-5.966, 15.684, 18.346], [-10.65, 25.604, 18.342], [-8.305, 20.646, 18.393], [-8.819, 16.125, 18.358], [-11.183, 21.086, 18.371], [-5.42, 20.177, 18.385], [-14.044, 21.544, 18.382], [-4.784, 13.201, 18.414], [-7.651, 13.642, 18.41], [-12.32, 23.579, 18.356], [-10.001, 18.62, 18.293], [-4.274, 17.689, 18.414], [-12.847, 19.045, 18.403], [-7.167, 18.161, 18.365], [-9.498, 23.121, 18.398], [-13.822, 23.494, 20.586], [-6.272, 13.123, 20.586], [-10.958, 23.044, 20.586], [-8.616, 18.083, 20.586], [-2.888, 17.182, 20.586], [-11.479, 18.534, 20.586], [-5.752, 17.632, 20.586], [-8.095, 22.592, 20.586], [-4.58, 15.152, 20.586], [-7.444, 15.603, 20.586], [-12.13, 25.524, 20.586], [-9.787, 20.563, 20.586], [-4.06, 19.662, 20.586], [-12.651, 21.014, 20.586], [-6.923, 20.112, 20.586], [-9.266, 25.073, 20.586], [-3.204, 14.446, 22.802], [-6.068, 14.897, 22.802], [-10.754, 24.818, 22.802], [-8.411, 19.858, 22.802], [-8.931, 15.348, 22.802], [-11.274, 20.308, 22.802], [-5.547, 19.406, 22.802], [-14.138, 20.759, 22.802], [-15.31, 23.239, 22.802], [-1.512, 16.476, 22.802], [-12.446, 22.788, 22.802], [-10.103, 17.828, 22.802], [-4.376, 16.926, 22.802], [-6.718, 21.887, 22.802], [-7.239, 17.378, 22.802], [-9.582, 22.338, 22.802]]}, "structure_relaxed_by_DFT": {"cell_angstrom": [[6.248, 3.607, 0.0], [-10.413, 10.822, 0.0], [0.0, 0.0, 28.302]], "elements": ["F", "F", "F", "F", "F", "F", "F", "Pb", "Pb", "Pb", "Pb", "Pb", "Pb", "Pb", "F", "F", "F", "F", "F", "F", "F", "F", "F", "F", "F", "F", "F", "F", "Pb", "Pb", "Pb", "Pb", "Pb", "Pb", "Pb", "F", "F", "F", "F", "F", "F", "F", "F", "F", "F", "F", "F", "F", "F", "Pb", "Pb", "Pb", "Pb", "Pb", "Pb", "Pb", "F", "F", "F", "F", "F", "F", "F", "Cu", "Cu", "Cu", "Cu", "Cu", "Cu", "Cu", "Cu", "Au", "Au", "Au", "Au", "Au", "Au", "Au", "Au", "Cu", "Cu", "Cu", "Cu", "Cu", "Cu", "Cu", "Cu", "Au", "Au", "Au", "Au", "Au", "Au", "Au", "Au", "Cu", "Cu", "Cu", "Cu", "Cu", "Cu", "Cu", "Cu", "Au", "Au", "Au", "Au", "Au", "Au", "Au", "Au", "Cu", "Cu", "Cu", "Cu", "Cu", "Cu", "Cu", "Cu", "Au", "Au", "Au", "Au", "Au", "Au", "Au", "Au"], "positions_angstrom": [[-8.332, 9.618, 5.5], [-0.002, 9.618, 5.5], [-4.167, 9.618, 5.5], [2.081, 6.011, 5.5], [-2.084, 6.011, 5.5], [-6.25, 13.226, 5.5], [-0.002, 2.404, 5.5], [-4.17, 12.021, 6.155], [-2.087, 8.414, 6.155], [-6.252, 8.414, 6.155], [-0.004, 4.807, 6.155], [-4.17, 4.807, 6.155], [-8.335, 12.021, 6.155], [4.161, 4.807, 6.155], [-6.249, 10.821, 7.05], [-4.166, 7.213, 7.05], [-2.084, 10.821, 7.05], [-2.084, 3.606, 7.05], [-0.001, 7.213, 7.05], [-4.166, 14.428, 7.05], [2.082, 3.606, 7.05], [-4.167, 12.023, 8.611], [-2.085, 8.416, 8.611], [-6.25, 8.416, 8.611], [-0.002, 4.808, 8.611], [-4.167, 4.808, 8.611], [-8.333, 12.023, 8.611], [4.163, 4.808, 8.611], [-6.248, 10.822, 9.525], [-4.165, 7.215, 9.525], [-2.083, 10.822, 9.525], [-2.083, 3.607, 9.525], [0.0, 7.215, 9.525], [0.0, 0.0, 9.525], [2.083, 3.607, 9.525], [-8.316, 9.612, 10.408], [0.021, 9.639, 10.39], [-4.136, 9.645, 10.423], [2.04, 5.99, 10.368], [-2.059, 6.059, 10.392], [-6.246, 13.186, 10.491], [-0.02, 2.406, 10.406], [-6.164, 10.652, 12.018], [-4.163, 7.26, 12.046], [-1.986, 10.754, 12.07], [-2.375, 3.868, 11.995], [-0.058, 7.349, 12.048], [-4.056, 14.374, 11.998], [1.921, 3.575, 12.001], [-8.328, 9.663, 12.876], [0.056, 9.662, 12.902], [-4.156, 9.697, 12.91], [2.083, 5.95, 12.819], [-2.079, 6.03, 12.909], [4.183, 2.515, 12.865], [0.014, 2.351, 12.856], [-4.19, 12.022, 13.221], [-1.77, 8.447, 13.956], [-6.224, 8.623, 13.892], [-0.123, 4.802, 13.242], [-4.288, 4.67, 13.826], [-8.265, 12.035, 13.097], [4.151, 4.86, 12.287], [-13.756, 24.211, 15.959], [-6.178, 13.813, 15.953], [-10.831, 23.675, 15.848], [-8.51, 18.713, 15.818], [-2.766, 17.839, 15.985], [-11.467, 19.206, 15.878], [-5.64, 18.263, 15.962], [-8.024, 23.286, 16.021], [-4.485, 15.805, 15.861], [-7.333, 16.219, 15.846], [-1.608, 15.334, 15.905], [-9.678, 21.153, 16.027], [-10.197, 16.637, 15.952], [-12.603, 21.693, 15.973], [-6.804, 20.691, 16.017], [-15.428, 22.127, 15.926], [-3.122, 15.231, 18.099], [-5.989, 15.689, 18.108], [-10.659, 25.608, 18.109], [-8.308, 20.661, 18.174], [-8.82, 16.122, 18.121], [-11.209, 21.1, 18.142], [-5.421, 20.181, 18.156], [-14.061, 21.555, 18.142], [-4.807, 13.206, 18.147], [-7.662, 13.633, 18.149], [-12.34, 23.593, 18.11], [-10.009, 18.639, 18.05], [-4.285, 17.684, 18.147], [-12.864, 19.056, 18.146], [-7.175, 18.161, 18.102], [-9.515, 23.128, 18.145], [-13.858, 23.397, 20.311], [-6.308, 13.026, 20.311], [-10.994, 22.946, 20.311], [-8.651, 17.986, 20.311], [-2.924, 17.084, 20.311], [-11.515, 18.437, 20.311], [-5.788, 17.535, 20.311], [-8.131, 22.495, 20.311], [-4.616, 15.055, 20.311], [-7.48, 15.506, 20.311], [-12.166, 25.426, 20.311], [-9.823, 20.466, 20.311], [-4.096, 19.564, 20.311], [-12.686, 20.917, 20.311], [-6.959, 20.015, 20.311], [-9.302, 24.975, 20.311], [-3.24, 14.349, 22.527], [-6.103, 14.8, 22.527], [-10.789, 24.72, 22.527], [-8.446, 19.76, 22.527], [-8.967, 15.251, 22.527], [-11.31, 20.211, 22.527], [-5.583, 19.309, 22.527], [-14.174, 20.662, 22.527], [-15.345, 23.142, 22.527], [-1.548, 16.378, 22.527], [-12.482, 22.691, 22.527], [-10.139, 17.731, 22.527], [-4.411, 16.829, 22.527], [-6.754, 21.789, 22.527], [-7.275, 17.28, 22.527], [-9.618, 22.24, 22.527]]}, "notes_on_the_results": {"warnings": ["The ceramic's top, from which the height is taken, is at its highest F, and 0.41 Å above the bare face's. Of the atoms in its outer 1 Å, 3 of 7 F have risen by 0.28 to 0.41 Å and 4 of 7 F have sunk by 0.31 to 1.26 Å. The rest have kept their heights within 0.1 Å."]}, "run_times": ["search of a film's placings with PET-MAD (127 atoms): 61 s on 16 vCPUs (Intel Xeon).", "r²SCAN+rVV10 relaxation of a slab, 5 runs (63 to 127 atoms): 95 to 1,338 s each on 16 vCPUs (AMD EPYC, Intel Xeon).", "r²SCAN+rVV10 levels of a slab (127 atoms): 134 s on 16 vCPUs (AMD EPYC)."]}